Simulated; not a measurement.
{"material": "amorphous Hf₄₅Al₃₃La₂₂ oxide", "family": "amorphous high-κ oxides", "design": {"base": "Hf", "second": "La", "second_percent": 22, "third": "Al", "third_percent": 33, "fourth": null, "fourth_percent": 0, "nitrogen": 0}, "nominal_atomic_percent": {"Al": 12.11, "Hf": 16.51, "La": 8.07, "O": 63.3}, "method": "One cell of this glass, which learned potentials quenched from the melt and DFT then relaxed. One cell's values scatter about the glass's. Springs kept the hot anions from pairing. So fast a quench leaves more disorder than a real glass has, and the composition may really crystallise or unmix. VASP then calculated the cells in r²SCAN+rVV10 at one k-point, without spin. A cell counts as relaxed if no force is over 0.15 eV/Å. A learned potential proposes how the ions follow a strain or a field, and directions in which it slides are pinned. That can leave one cell's modulus a fifth too high. The moduli are Voigt's averages, an upper bound. Neighbours are counted within 1.32 times the cation's usual distance to its three nearest anions, and their means are over the cations. The mean bond length averages each kind of bond's median. The formation energy is from the elements' crystals and molecules, whose runs had their own cutoff and k-meshes, with no correction. The electrons' responses are plain r²SCAN's. The spectrum is of independent electrons on a finer mesh, with the empty bands raised by HSE06's shift. Tauc's line is fitted where α is 30,000 to 200,000 per cm, and no gap is given where it ends well below the cells' lowest transitions. The index is at 633 nm, from ε∞ in a finite field, with that spectrum's dispersion.", "check_against_measurements": {"summary": "Against measurements on dense films and bulk glasses of oxides and oxynitrides, this method's mean error, and its root-mean-square error in a change, were: density 1% low and 5% (45 cases); Young's modulus 18% low and 21% (29 cases); index 1% high and 3% (34 cases); dielectric constant κ 3% low and 37% (76 cases); Tauc gap 13% low and 23% (31 cases, and 1 with no value). Over amorphous materials of all sorts, they were 1% high and 2% for 50 bond lengths, and 1% high and 13% for 53 coordination numbers. No formation energy or thermal conductivity was compared.", "properties": {"density": {"bar": "met", "least_change_taken_as_resolved": "12%"}, "Young's modulus": {"bar": "missed, with an error in a change of 21% (23% among films), against a bar of 11% and 64% for predicting no change", "least_change_taken_as_resolved": "26%"}, "refractive index": {"bar": "missed, with an error in a change of 4.1% among films, against a bar of 3.5% and 19% for predicting no change", "least_change_taken_as_resolved": "7%"}, "dielectric constant κ": {"bar": "missed, with an error in a change of 37% (45% among films), against a bar of 15% and 90% for predicting no change", "least_change_taken_as_resolved": "57%"}, "Tauc gap": {"bar": "missed, with an error in a change of 23%, against a bar of 9% and 39% for predicting no change", "least_change_taken_as_resolved": "26%"}, "mean bond length": {"bar": "missed, with an error in a change of 2.7% among films, against a bar of 2% and 22% for predicting no change", "least_change_taken_as_resolved": "4%"}, "mean coordination number": {"bar": "missed, with an error in a change of 13% (15% among films), against a bar of 10% and 69% for predicting no change", "least_change_taken_as_resolved": "17%"}}}, "atoms_in_the_cell": {"Al": 12, "Hf": 16, "La": 8, "O": 62}, "density_g_per_cm3": 6.879, "youngs_modulus_gpa": 131.236, "mean_coordination": 5.833, "mean_bond_length_angstrom": 2.142, "formation_energy_ev_per_atom": -3.6, "static_dielectric_constant": 16.933, "refractive_index": 1.953, "tauc_gap_ev": 5.617, "bulk_modulus_gpa": 111.205, "shear_modulus_gpa": 50.347, "electronic_dielectric_constant": 3.718, "hse06_gap_between_levels_at_gamma_ev": 5.091, "failures": [], "structure_from_the_learned_potential": {"cubic_cell_side_angstrom": 10.855, "positions_angstrom": {"Al": [[4.092, 2.269, 8.55], [6.635, 7.662, 0.987], [10.669, 2.333, 2.303], [0.532, 6.319, 7.812], [9.723, 8.13, 6.244], [6.803, 4.294, 3.404], [2.454, 9.017, 8.33], [3.232, 2.659, 2.38], [7.878, 1.5, 3.993], [4.764, 5.165, 1.144], [10.806, 10.251, 3.86], [10.395, 9.732, 9.024]], "Hf": [[6.233, 2.541, 0.106], [1.025, 3.453, 8.185], [9.649, 2.355, 10.178], [7.811, 8.871, 3.981], [4.276, 6.855, 3.45], [9.975, 5.76, 4.253], [3.33, 7.691, 0.39], [8.382, 4.942, 0.992], [5.112, 9.629, 6.471], [4.997, 10.226, 10.021], [10.424, 7.852, 1.175], [5.522, 3.114, 5.862], [2.302, 4.383, 5.214], [6.527, 6.828, 5.872], [2.155, 8.112, 5.439], [10.236, 2.654, 5.228]], "La": [[8.069, 0.634, 7.648], [1.778, 0.612, 0.265], [4.849, 10.254, 2.628], [8.406, 10.482, 0.776], [4.119, 5.795, 8.185], [8.272, 4.715, 7.877], [2.654, 0.848, 5.122], [1.135, 4.947, 0.677]], "O": [[9.802, 0.496, 9.281], [4.292, 3.403, 1.132], [4.095, 4.511, 6.25], [2.694, 6.238, 4.625], [3.374, 3.036, 4.115], [8.037, 8.22, 2.004], [8.519, 7.138, 5.159], [9.185, 2.501, 3.352], [10.58, 9.567, 2.268], [6.991, 9.031, 5.982], [0.628, 5.212, 9.204], [4.062, 5.938, 10.464], [9.353, 4.356, 5.691], [9.749, 6.771, 7.521], [1.277, 9.863, 9.238], [2.94, 3.575, 8.581], [6.106, 7.685, 3.964], [4.917, 10.793, 4.934], [1.225, 2.525, 6.238], [10.039, 3.662, 1.08], [1.37, 7.515, 0.347], [3.352, 8.629, 3.821], [1.549, 2.827, 1.823], [6.545, 5.94, 0.645], [5.667, 0.662, 0.662], [7.726, 1.381, 10.186], [4.277, 1.818, 6.837], [4.598, 7.602, 6.2], [6.522, 4.956, 5.159], [7.013, 3.46, 1.707], [3.509, 9.736, 0.604], [0.506, 4.144, 4.121], [8.13, 3.853, 10.124], [7.475, 10.78, 3.236], [9.741, 8.975, 10.467], [6.484, 2.581, 4.123], [9.522, 9.442, 4.791], [6.513, 9.023, 10.73], [3.854, 8.466, 9.278], [8.756, 1.276, 5.532], [6.986, 2.806, 7.079], [5.326, 5.17, 2.88], [5.831, 10.443, 8.166], [3.211, 0.902, 2.511], [9.725, 9.441, 7.447], [10.247, 1.158, 0.996], [1.265, 5.055, 6.807], [3.643, 0.865, 9.532], [3.188, 6.088, 1.861], [9.548, 6.302, 0.22], [5.411, 3.162, 9.308], [3.03, 9.691, 6.795], [6.409, 6.173, 7.733], [4.984, 7.867, 1.691], [1.275, 9.802, 4.891], [8.344, 5.23, 3.075], [0.855, 2.535, 9.988], [0.258, 7.303, 5.331], [10.829, 6.41, 2.568], [0.351, 1.171, 3.796], [1.836, 7.523, 7.602], [9.842, 2.875, 8.097]]}}, "structure_relaxed_by_dft": {"cubic_cell_side_angstrom": 10.844, "positions_angstrom": {"Al": [[4.075, 2.276, 8.543], [6.629, 7.652, 0.973], [10.665, 2.357, 2.325], [0.521, 6.316, 7.785], [9.713, 8.13, 6.235], [6.791, 4.286, 3.404], [2.458, 9.006, 8.316], [3.242, 2.654, 2.381], [7.866, 1.492, 3.981], [4.754, 5.162, 1.131], [10.792, 10.247, 3.857], [10.393, 9.709, 9.022]], "Hf": [[6.227, 2.552, 0.101], [1.014, 3.448, 8.168], [9.642, 2.355, 10.182], [7.816, 8.857, 3.96], [4.283, 6.838, 3.442], [9.965, 5.75, 4.267], [3.328, 7.688, 0.391], [8.384, 4.939, 1.014], [5.114, 9.64, 6.462], [4.985, 10.228, 10.006], [10.412, 7.838, 1.189], [5.495, 3.11, 5.838], [2.295, 4.372, 5.2], [6.522, 6.836, 5.867], [2.167, 8.097, 5.422], [10.215, 2.644, 5.24]], "La": [[8.069, 0.63, 7.658], [1.763, 0.611, 0.286], [4.861, 10.236, 2.618], [8.405, 10.467, 0.749], [4.099, 5.811, 8.168], [8.253, 4.698, 7.878], [2.641, 0.837, 5.128], [1.136, 4.949, 0.662]], "O": [[9.783, 0.466, 9.324], [4.295, 3.394, 1.127], [4.067, 4.499, 6.254], [2.689, 6.225, 4.609], [3.398, 3.037, 4.111], [8.04, 8.195, 1.987], [8.508, 7.131, 5.151], [9.174, 2.509, 3.365], [10.555, 9.57, 2.261], [6.982, 9.03, 5.963], [0.599, 5.202, 9.175], [4.053, 5.929, 10.446], [9.338, 4.352, 5.703], [9.724, 6.767, 7.504], [1.284, 9.857, 9.228], [2.925, 3.585, 8.582], [6.11, 7.689, 3.948], [4.922, 10.811, 4.927], [1.228, 2.53, 6.231], [10.032, 3.662, 1.1], [1.371, 7.515, 0.363], [3.365, 8.618, 3.811], [1.557, 2.835, 1.831], [6.537, 5.928, 0.641], [5.667, 0.673, 0.651], [7.72, 1.39, 10.158], [4.253, 1.816, 6.833], [4.591, 7.598, 6.185], [6.474, 4.963, 5.141], [7.015, 3.452, 1.714], [3.508, 9.727, 0.601], [0.489, 4.12, 4.112], [8.128, 3.851, 10.129], [7.477, 10.763, 3.21], [9.738, 8.938, 10.454], [6.48, 2.577, 4.114], [9.521, 9.421, 4.789], [6.498, 9.026, 10.726], [3.854, 8.462, 9.267], [8.734, 1.26, 5.524], [6.962, 2.805, 7.057], [5.323, 5.16, 2.863], [5.835, 10.45, 8.157], [3.206, 0.896, 2.509], [9.733, 9.441, 7.437], [10.236, 1.173, 1.019], [1.26, 5.052, 6.791], [3.626, 0.867, 9.52], [3.185, 6.084, 1.852], [9.572, 6.276, 0.232], [5.403, 3.157, 9.29], [3.036, 9.683, 6.784], [6.398, 6.155, 7.718], [4.985, 7.849, 1.686], [1.276, 9.781, 4.872], [8.33, 5.223, 3.091], [0.854, 2.525, 9.973], [0.265, 7.285, 5.342], [10.82, 6.402, 2.584], [0.354, 1.173, 3.804], [1.84, 7.511, 7.595], [9.822, 2.827, 8.082]]}}, "run_times": ["melt and quench on the learned potential PET-MAD-S 1.6 (with VASP's single points, to correct its pressure), 6 runs (98 to 101 atoms): 5,549 to 7,943 s each on 4 vCPUs (AMD EPYC).", "r²SCAN+rVV10 relaxation in VASP, 6 runs (98 to 101 atoms): 425 to 857 s each on 16 vCPUs (AMD EPYC, Intel Xeon).", "r²SCAN response to a field in VASP, 4 runs (98 to 101 atoms): 1,602 to 2,113 s each on 16 vCPUs (AMD EPYC, Intel Xeon).", "r²SCAN+rVV10 force constants in VASP, 4 runs (98 to 101 atoms): 799 to 1,215 s each on 16 vCPUs (AMD EPYC, Intel Xeon).", "r²SCAN+rVV10 elastic constants in VASP, 6 runs (98 to 101 atoms): 1,181 to 2,181 s each on 16 vCPUs (AMD EPYC, Intel Xeon).", "HSE06 levels in VASP, 4 runs (98 to 101 atoms): 300 to 392 s each on 16 vCPUs (AMD EPYC).", "r²SCAN optical spectrum in VASP, 4 runs (98 to 101 atoms): 671 to 1,626 s each on 16 vCPUs (AMD EPYC, Intel Xeon)."]}